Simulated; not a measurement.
{"formula": "Ca2CoHfO6", "space_group": "P2_1/c", "property": "refractive index and optical absorption", "method": {"name": "r²SCAN+U by independent particles, moved to HSE06's gap, without excitons, local fields, phonons or spin–orbit coupling", "program": "dft", "known_error": "We have no test on magnets, and in our tests on 54 other crystals with direct gaps over 1.2 eV, it missed the refractive index measured below the gap by 3% on average."}, "notes": ["In a magnet one shift for all transitions is crude, and those within an ion's own shell, which colour many such crystals, are missing.", "The onsets share the error of HSE06's gap. In our tests on 44 magnetic insulators of 3d metals, HSE06 missed the measured gap, mostly an edge of absorption, by 0.7 eV on average, and was usually too wide.", "The remaining notes are on the crystal's structure and ground state.", "In our tests on oxides, the gap in r²SCAN with a U missed measured ones by 0.5 eV on average, and was about as often too wide as too narrow.", "r²SCAN+U can choose the wrong magnetic order, or give one to a crystal that really has none."], "structure": {"cell": {"a": 5.396, "b": 5.47, "c": 9.329, "beta": 124.77}, "sites": [["Ca", "4e", 0.2388, 0.0429, 0.7484], ["Co", "2a", 0, 0, 0], ["Hf", "2d", 0.5, 0, 0.5], ["O", "4e", 0.1539, 0.2195, 0.4585], ["O", "4e", 0.2375, 0.6994, 0.4587], ["O", "4e", 0.3182, 0.0202, 0.2385]], "relaxed_in": "r²SCAN+U (U = 2.3 eV on Co)", "starting_structure": "a guess, made by putting other elements into a known structure and scaling its cell"}, "values": {"refractive_index_at_long_wavelengths": 2.38, "electronic_permittivity": 5.64, "refractive_index_at_589_nm": 2.59, "refractive_index_at_589_nm_by_polarisation": {"perpendicular to the bc plane": 2.57, "along c": 2.59, "along b": 2.61}, "birefringence_at_long_wavelengths": 0.027, "birefringence_at_589_nm": 0.039, "abbe_number": 6.4, "onset_of_direct_absorption_at_1_per_μm_eV": 2.88, "onset_above_band_gap_eV": 0.07, "onset_of_direct_absorption_at_10_per_μm_eV": 3.03, "direct_absorption_at_589_nm_per_μm": 0, "efficiency_of_an_ideal_solar_cell_0.5_μm_thick_by_direct_absorption_percent": 6.2}, "ground_state": {"method": "r²SCAN+U", "program": "dft", "energy_above_hull_meV_per_atom": 68, "magnetic_order": "antiferromagnetic"}, "notes_on_the_results": {"notes": ["Every transition is moved up by 1.06 eV, which makes the least direct gap 2.81 eV, as in HSE06. That is also its band gap.", "The transition across r²SCAN+U's least direct gap is weak: its Kane energy 2|p|²/m is 0.02 eV, as a mean over polarisations. The first transition at that point whose mean Kane energy is 1 eV or more lies 1.28 eV higher.", "Some polarisation reaches 1 per μm at 2.83 eV, and at 2.92 eV all of them do, a spread of 0.09 eV. The first polarisation lies at 16° from c and the last along b, 90° apart.", "Up to 10 eV, the mean ε₂, smoothed, has peaks of 9.0 at 3.4 eV, 4.3 at 6.1 eV and 5.6 at 8.0 eV.", "Sunlight (AM1.5G) offers 3.0 mA/cm² above the band gap of 2.81 eV, of which a film 500 nm thick on a mirror, with no reflection at its front, absorbs 2.7. With only the radiative loss of a perfect absorber with that gap, a film's efficiency would be 6.2%."]}, "run_times": {"this_property": ["HSE06 single point with band energies (40 atoms, 16 k-points, bands at 7 k-points, spin-polarised): 3.3 min on 32 vCPUs (AMD EPYC).", "r²SCAN+U single point with independent-particle optics, 2 runs (40 atoms, 96 k-points, spin-polarised): 4.5 min (1 k-point for the optics, 134 empty bands) and 99 min (185 empty bands) on 16 vCPUs (AMD EPYC).", "Together these used 29 vCPU-hours."]}}